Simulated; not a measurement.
{"formula": "Cu3As", "space_group": "Pmmn", "property": "band gap", "method": {"name": "HSE06, without phonons or spin–orbit coupling", "program": "dft", "known_error": "In our tests HSE06 closed several narrow gaps, of up to 0.3 eV, and an optical one of 0.75 eV. A zero can also be false where the real crystal has a lower symmetry."}, "caution": "The crystal's structure or ground state is in some doubt; see the notes after the results.", "structure": {"origin_choice": 2, "cell": {"a": 4.236, "b": 5.218, "c": 4.642}, "sites": [["Cu", "2a", 0.25, 0.25, 0.1648], ["Cu", "4e", 0.25, 0.0021, 0.6517], ["As", "2b", 0.25, 0.75, 0.1736]], "relaxed_in": "r²SCAN", "starting_structure": "a calculated one from the Alexandria database"}, "values": {"band_gap_eV": 0.0}, "ground_state": {"method": "r²SCAN", "program": "dft", "energy_above_hull_meV_per_atom": 61, "band_gap_eV": 0.0, "magnetic_order": "none"}, "notes_on_the_results": {"notes": ["The remaining notes are on the crystal's structure and ground state.", "Another structure of this formula, a measured one (COD 9008266) in space group I-43d, lies 54 meV per atom below the crystal."]}, "run_times": {"this_property": ["HSE06 single point with band energies (8 atoms, 180 k-points, bands at 14 k-points): 16 s on 16 vCPUs (AMD EPYC)."]}}